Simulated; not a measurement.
{"formula": "CuTaO3F", "space_group": "P-1", "property": "altermagnetism and spin splitting", "method": {"name": "r²SCAN+U (U = 3 eV on Cu)", "program": "dft", "known_error": "Its classing of a given order agreed with a second analysis for all 137 antiferromagnets in our tests, so it is as sure as the calculated order and structure."}, "notes": ["The values leave out spin–orbit coupling.", "The remaining notes are on the crystal's structure and ground state.", "In our tests on ten oxides and oxychlorides of divalent Cu, the gap in r²SCAN with a U missed measured ones by 0.4 eV on average, and was from 1.0 too narrow to 0.4 too wide.", "r²SCAN+U can choose the wrong magnetic order, or give one to a crystal that really has none."], "structure": {"cell": {"a": 3.783, "b": 6.595, "c": 6.593, "alpha": 67.03, "beta": 86.93, "gamma": 81.8}, "sites": [["Cu", "2i", 0.2134, 0.3567, 0.1915], ["Ta", "2i", 0.2361, 0.1615, 0.781], ["O", "2i", 0.1802, 0.3946, 0.8878], ["O", "2i", 0.2238, 0.3073, 0.4896], ["O", "2i", 0.2515, 0.9185, 0.1439], ["F", "2i", 0.3284, 0.8511, 0.7598]], "relaxed_in": "r²SCAN+U (U = 3 eV on Cu)", "starting_structure": "a calculated one from the Open Quantum Materials Database"}, "values": {"is_altermagnet": false, "largest_spin_moment_within_a_sphere_μB": 0.74}, "ground_state": {"method": "r²SCAN+U", "program": "dft", "energy_above_hull_meV_per_atom": 36, "magnetic_order": "antiferromagnetic"}, "notes_on_the_results": {"notes": ["In the calculated order, spins are parallel out to 3.78 Å, and opposed in all of the Cu–Cu pairs at 5.15 Å and in none at 5.21 Å. The real crystal's pattern can be another.", "It isn't an altermagnet, since a translation takes one spin's atoms to the other's, which makes the two spins' bands the same at every k-point. None of the orders that were searched is one."]}}